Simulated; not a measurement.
{"formula": "GdIrCl6", "space_group": "C2", "property": "effective masses", "method": {"name": "r²SCAN+rVV10 without spin–orbit coupling or phonons, as the bare bands' conductivity masses, averaged over each edge's carriers at 300 K", "program": "The DFT code and BoltzTraP2 26.3.1"}, "notes": ["The layers lie in the ab plane.", "A carrier's mass is the harmonic mean over directions.", "The distance to the next band is the least at one k-point, among the states within 0.1 eV of the edge.", "A density-of-states mass is that of one band with both spins which would hold as many carriers.", "Spin–orbit coupling on its heavy atoms can change the masses markedly.", "The moments are held in their order, which a real crystal may have lost at 300 K. Another order, even of nearly the same energy, can halve or double a heavy mass.", "Coordinates of k are in the reciprocal axes of the conventional cell.", "The remaining notes are on the crystal's structure and ground state.", "The gap of a halide in r²SCAN+rVV10 is typically 25 to 35% too narrow, by our tests.", "r²SCAN+rVV10 can choose the wrong magnetic order, or give one to a crystal that really has none."], "caution": "Some of these results are doubtful; see the notes after them.", "values": {"electron_mass_mₑ": 3.1, "electron_masses_by_direction_mₑ": {"at 6° from [101]": 1.3, "along b": 6.0, "at 5° from [10−1]": 26}, "electron_mass_within_layers_mₑ": 5.3, "electron_density_of_states_mass_mₑ": 4.4, "effective_density_of_conduction_states_at_300_K_per_cm3": 2.3e+20, "conduction_bottom_at": "zone-boundary point k = (0, 1, 0.5)", "distance_to_the_next_conduction_band_of_its_spin_eV": 0.09, "distance_to_the_conduction_bottom_of_the_other_spin_eV": 0.07, "hole_mass_mₑ": 2.8, "hole_masses_by_direction_mₑ": {"at 12° from c": 1.6, "at 12° from the normal to the bc plane": 2.5, "along b": 14}, "hole_mass_within_layers_mₑ": 3.8, "hole_density_of_states_mass_mₑ": 4.3, "effective_density_of_valence_states_at_300_K_per_cm3": 2.2e+20, "valence_top_at": "near k = (0.44, 0, −0.52)", "distance_to_the_next_valence_band_of_its_spin_eV": 0.14, "distance_to_the_valence_top_of_the_other_spin_eV": 0.03}, "structure": {"cell": {"a": 6.293, "b": 10.868, "c": 6.252, "beta": 109.53}, "sites": [["Gd", "2a", 0, 0, 0], ["Ir", "2a", 0, 0.6682, 0], ["Cl", "4c", 0.2236, 0.6741, 0.7622], ["Cl", "4c", 0.222, 0.5149, 0.2435], ["Cl", "4c", 0.2373, 0.8151, 0.2468]], "relaxed_in": "r²SCAN+rVV10", "starting_structure": "a calculated one from the Open Quantum Materials Database"}, "ground_state": {"method": "r²SCAN+rVV10", "program": "dft", "energy_above_hull_meV_per_atom": 57, "magnetic_order": "ferromagnetic", "kind_of_order_is_decided_in_this_method": false}, "notes_on_the_results": {"notes": ["The remaining notes are on the crystal's structure and ground state.", "The magnetic order is undecided, since the lowest states are too close to rank with confidence."], "on_the_method": {"known_error": "We have no test on magnets or on bands as narrow as its electrons', whose masses depend strongly on the functional, and whose real carriers often hop as small polarons."}}, "run_times": {"this_property": ["r²SCAN+rVV10 single point with band energies, 6 runs (8 atoms, 192 k-points, spin-polarised): from 11 s (bands at 1 k-point) to 94 s (bands at 88 k-points) on 16 vCPUs, summing to 4.0 min.", "BoltzTraP2, band interpolation and Boltzmann transport (8 atoms, 13 bands, 607 irreducible k-points): 12 s on 4 vCPUs (AMD EPYC).", "Together these used 65 vCPU-minutes."]}}